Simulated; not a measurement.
{"formula": "Sn3Bi4", "space_group": "P-43m", "property": "orbital make-up of the electronic states", "method": {"name": "r²SCAN+rVV10, with Löwdin's projections of the states", "program": "our DFT code", "known_error": "In our tests on 61 crystals, our DFT code and VASP agreed within 0.05 eV on a centre and 1 point on a share nine times in ten, but another choice of orbitals often changes a share by 10 to 60% of itself, and typically moves a centre by 0.1 eV, or by 0.3 for an early metal's d and 0.7 for a metal's p."}, "notes": ["Our DFT code projects the states on free atoms' orbitals, made orthogonal by Löwdin's method, and our own script averages over energy, so counts and shares are approximate.", "A shell's centre is the mean energy of the middle 80% of its filled states, over all its element's atoms, and its marks are the means around their 10% and 90% points. Its count includes its share of the bonds, so a formally empty shell has one too.", "Energies are from the valence-band top, and states are counted down to −17 eV. A shell may have gaps between its marks, so its centre is a mean and needn't be a level. Weight in a distant band can pull a mark far out, and the centre too.", "The shares of the highest filled and the lowest empty state are means over any states that are degenerate with them. Those within 0.3 eV can differ, since a flatter band nearby can outweigh that state.", "The rest of the states lies in shells that aren't named, such as most elements' outer s, or in no orbital, as between the atoms.", "These states are calculated without spin–orbit coupling, which would split Bi 6p and Sn 5p, and could mix or swap the make-up of the band edges.", "The remaining notes are on the crystal's structure and ground state.", "Without spin–orbit coupling, the gap in r²SCAN+rVV10 of a compound of Pb, Bi or Po can be far wider than the real one, as it is in PbTe and Bi₂Te₃.", "With spin–orbit coupling a gap in r²SCAN+rVV10 is usually too narrow, so it needn't be nearer the real one than the gap without."], "structure": {"cell": {"a": 6.38}, "sites": [["Sn", "3c", 0, 0.5, 0.5], ["Bi", "4e", 0.2114, 0.2114, 0.2114]], "relaxed_in": "r²SCAN+rVV10", "starting_structure": "a guess, made by putting other elements into another crystal's structure, and relaxing or resizing it with learned potentials"}, "values": {"filled_shells": {"Sn 5s": {"electrons_per_atom": 1.5, "centre_eV": -7.01, "lower_mark_eV": -11.0, "upper_mark_eV": -4.8}, "Sn 5p": {"electrons_per_atom": 2.5, "centre_eV": null, "lower_mark_eV": null, "upper_mark_eV": -0.6}, "Bi 6s": {"electrons_per_atom": 1.8, "centre_eV": -10.58, "lower_mark_eV": -11.7, "upper_mark_eV": -5.2}, "Bi 6p": {"electrons_per_atom": 3.2, "centre_eV": -2.31, "lower_mark_eV": -6.1, "upper_mark_eV": -0.6}}, "shares_within_0.3_eV_of_the_valence_band_top_percent": {"Bi 6p": 57, "Sn 5p": 34, "Bi 6s": 7, "Sn 5s": 1, "the rest": 2}, "shares_within_0.3_eV_of_the_conduction_band_bottom_percent": {"Bi 6p": 58, "Sn 5s": 27, "Sn 5p": 7, "Bi 6s": 4, "the rest": 5}, "shares_of_the_highest_filled_state_percent": {"Bi 6p": 58, "Sn 5p": 32, "Bi 6s": 8, "the rest": 2}, "shares_of_the_lowest_empty_state_percent": {"Bi 6p": 56, "Sn 5s": 30, "Bi 6s": 12, "the rest": 2}}, "ground_state": {"method": "r²SCAN+rVV10", "program": "our DFT code", "energy_above_hull_meV_per_atom": 71, "magnetic_order": "none"}, "notes_on_the_results": {"notes": ["Part of Sn 5p lies far down, among the s bands, which pull its lower mark down to −9.3 eV, and can pull its centre too, which comes out at −2.56 eV, so neither is given as a value.", "The remaining notes are on the crystal's structure and ground state.", "Spin–orbit coupling takes the ground state's density of states at the Fermi level from 0.00 to 0.10 per eV per atom."]}, "run_times": {"this_property": ["Our DFT code, r²SCAN+rVV10 single point with density of states (7 atoms, 5×5×5 k-mesh, 9×9×9 k-mesh for the density of states): 8 s on 16 vCPUs (AMD EPYC)."]}}